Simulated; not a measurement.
{"title": "HCl breaking the Ge–Ge back bond of (*Ge)₂(*GeH)Ge(SH), on Ge(100)-(2×1), with one SH and one H on each dimer, and every SH on the same side of the row, at site 2", "sort": "cleavage of a back bond", "process": "chemical etching, by neutral molecules or atoms in a vacuum, with no ions, light or solvent", "equation": "(*Ge)₂(*GeH)Ge(SH) + HCl(g) → (*Ge)(*GeH)GeCl(SH) + *GeH", "notation": "A star marks an atom that is bound to the rest of the solid, a dot a dangling bond, and (g) one molecule or atom in the gas.", "surface": "Ge(100)-(2×1), with one SH and one H on each dimer, and every SH on the same side of the row.", "molecules": ["HCl, hydrogen chloride"], "series": [{"series": "A molecule breaks one of a surface atom's bonds (the proton's relay: none; the surface: Ge(100)-(2×1), with one SH and one H on each dimer, and every SH on the same side of the row; the site: 2; the bond: to *Ge (a back bond); the atom's end groups: (SH); the atom's bonds to the solid: 3)", "what_changes": "the etchant", "here": "HCl"}, {"series": "A molecule breaks one of a surface atom's bonds (the etchant: HCl; the proton's relay: none; the surface: Ge(100)-(2×1), with one SH and one H on each dimer, and every SH on the same side of the row; the site: 2; the atom's end groups: (SH); the atom's bonds to the solid: 3; the kind of bond: one to the solid)", "what_changes": "the bond", "here": "to *Ge (a back bond)"}, {"series": "A molecule breaks one of a surface atom's bonds (the etchant: HCl; the proton's relay: none; the atom's end groups: (SH); the atom's bonds to the solid: 3; the kind of bond: one to the solid)", "what_changes": "the surface and its site, and where an atom has unlike bonds the one that breaks", "here": "Ge(100)-(2×1), with one SH and one H on each dimer, and every SH on the same side of the row; site 2; (*Ge)₂(*GeH)Ge(SH); bond to *Ge (a back bond)"}], "method": {"slab": "The slab was cut from the bulk crystal, with 7 atomic layers and an H-capped back. The lowest 2 layers and their H are held. The best arrangements from annealing with the learned potential PET-MAD-S were at most 0.01 eV lower in DFT. For this record DFT relaxed all but the 32 held atoms of the slab's 84 (Ge₅₆H₂₄S₄), in a periodic cell of 11.31 by 11.31 Å at 90° (1.28 nm²) that is 27.5 Å high.", "dft": "Plane-wave PAW DFT, with a cutoff of 510 eV (around which the plane waves fade out), a 2×2 mesh of k-points shifted from Γ by 0.5 and 0.5 of a step, Gaussian smearing of 0.01 eV and a dipole correction. Each gas is one molecule in a box, at the same cutoff. Structures were converged on r²SCAN+rVV10's own forces, to 0.03 eV/Å unless a doubt says otherwise, by our optimiser, in which a learned potential only chooses the next point. Each energy is then a single point with a search for lower electronic states, magnetic ones included. The values in HSE06-D3(BJ), rev-vdW-DF2 and RPBE are such single points on r²SCAN+rVV10's structures, and not those methods' own minima or saddles. RPBE has no dispersion term, so can put a state that dispersion binds, as it does a large adsorbed molecule, far too high. The values on a finer k-mesh are single points on the same structures.", "search": "Paths were searched with the potential PET-MAD (PET-MAD-S 1.6, learned from r²SCAN without spin), with D3(BJ) added. From 2 choices of reacting atoms it relaxed 101 poses with the bonds half made, tried to climb from 10 of them to saddles, and drove the bonds from 26 other starts, and found 3 paths, repeats included. 3 of the lowest paths were then tried in DFT. Each saddle has a negative curvature in DFT, and was followed down on both sides. A lower path, or another reaction altogether, may exist. Any barrier between the gas and the path's start wasn't searched for in DFT. Beside those counts, a second search from 24 new starts, with another learned potential, offered DFT two further paths. DFT also relaxed an adsorbed form that an earlier search had met on this surface, for this step or another. That gave the adsorbed complex. ", "clusters": "A value “on a cluster” is the slab's in HSE06-D3(BJ), plus the named method's less HSE06-D3(BJ)'s on H17ClGe9S, which is cut from each structure around the reacting atoms, with H on its 13 cut bonds. A gas is its own cluster. Those runs are the DFT code's, all-electron and scalar-relativistic, with the functionals in x2c-TZVPPall with added diffuse functions, and with no counterpoise correction. Whatever the cluster leaves out, such as most of a molecule's binding by dispersion, stays the hybrid's. As a test of the cut, the change from r²SCAN+rVV10 to HSE06-D3(BJ) in the barrier differs by 0.01 eV between cluster and slab, or 1% of that value. The lowest product has a cluster of its own, around its reacting atoms and any other changed bonds, which is cut from the surface before the step too. No test of that cut is given.", "zero_point_terms": "They are harmonic, from the vibrations of 12 atoms at and around the reacting bonds, with all the others held.", "warnings": "The optimiser's points go through the program's interface for dynamics, which can warn of a trajectory's energy whenever the search jumps to an unrelated structure. A real change of electronic state at a given structure shows against its single point, and is then listed as a doubt."}, "known_errors": ["Where 17 saddles from the same search were set against experiments, mostly for small molecules on silicon and metals, r²SCAN+rVV10's energy from the gas was off by 0.38 eV on average (70% of their mean size), and too low in 16. Against seven measured activation energies of eliminations from silanes, halodisilanes and germanes in the gas, r²SCAN+rVV10 with zero-point terms was off by 0.18 eV on average (8%), and missed our mark on the changes between like reactions (0.28 eV off, or about 100% of their mean size). On those molecules ωB97M-V (7%) and CCSD(T) (5%) met our marks. The highest step of one atom's removal didn't predict the measured activation energies of eight whole etches of Si and SiO₂, and missed our mark. Three of those, all by halogens or their atoms, had a stage for which no path to a stable product was found, and the other five were off by 0.8 eV on average (about 80%).", "In a random 44 steps with a whole barrier, a harder search from another seed moved that by a mean 0.04 eV (3%), and lowered no highest saddle by over 0.05 eV, but in two it found only a barrier 0.3 or 0.5 eV (5 or 48%) higher. Of eight with a partial or stray path, it lowered one by 1.05 eV (75% of those barriers' mean). Of 11 with no barrier, it gave a saddle in one. ", "Energies are electronic ones, extrapolated to no smearing, with no zero-point, thermal or entropy terms and no spin–orbit coupling. They hold for this slab and coverage, and the slab's size wasn't varied for this case."], "doubts": ["Some of these results are doubtful; see the notes after them."], "reacting_bonds": {"mechanism_searched": "The reacting Ge atom gains Cl, and the Ge atom from which it parts gains H.", "site_and_mechanism": "directly", "bonds_to_form": ["Ge49–Cl85", "Ge42–H86"], "bonds_to_break": ["Cl85–H86", "Ge49–Ge42"]}, "outcome": "Two saddles were found on the path. On the way other bonds change, and later change back (in intermediate 1, Ge49–H86 formed). ", "values": [{"quantity": "barrier", "definition": "The energy of saddle 1 less that of the adsorbed complex. It's the path's largest rise from a minimum to a later saddle. The path itself starts 0.11 eV above the latter, and no barrier between those two was calculated. Each method takes its own largest such value, among the sound states that it calculated, so in RPBE it's from the adsorbed complex to saddle 2.", "eV": {"r²SCAN+rVV10": 1.27, "HSE06-D3(BJ)": 1.38, "rev-vdW-DF2": 1.19, "RPBE": 1.58, "ωB97M-V on a cluster": 1.47, "r²SCAN+rVV10 on a finer k-mesh": 1.27}, "agreement": "The slab's 3 methods with dispersion span 0.19 eV, or 15% of r²SCAN+rVV10's value.", "zero_point_term_to_add_eV": {"r²SCAN+rVV10": -0.09}}, {"quantity": "saddle's energy from the gas", "definition": "The energy of saddle 1 less that of the reactants apart. It's negative where the saddle lies below the gas's level. Each method takes its own largest such value, among the sound states that it calculated, so in RPBE it's from the reactants apart to saddle 2.", "eV": {"r²SCAN+rVV10": 0.92, "HSE06-D3(BJ)": 1.0, "rev-vdW-DF2": 0.85, "RPBE": 1.56, "ωB97M-V on a cluster": 1.19, "r²SCAN+rVV10 on a finer k-mesh": 0.92}, "agreement": "The slab's 3 methods with dispersion agree on the sign, and span 0.15 eV, or 16% of r²SCAN+rVV10's value. RPBE, without dispersion, has the same sign as r²SCAN+rVV10.", "zero_point_term_to_add_eV": {"r²SCAN+rVV10": -0.04}}, {"quantity": "reverse barrier", "definition": "The energy of saddle 1 less that of the path's end. It's the largest such rise on the way back from the path's end. Each method takes its own largest such value, among the sound states that it calculated, so in RPBE it's from the path's end to saddle 2.", "eV": {"r²SCAN+rVV10": 0.51, "HSE06-D3(BJ)": 0.53, "rev-vdW-DF2": 0.44, "RPBE": 0.58, "ωB97M-V on a cluster": 0.75, "r²SCAN+rVV10 on a finer k-mesh": 0.51}, "agreement": "The slab's 3 methods with dispersion span 0.09 eV, or 18% of r²SCAN+rVV10's value.", "zero_point_term_to_add_eV": {"r²SCAN+rVV10": -0.08}}, {"quantity": "adsorption energy", "definition": "The energy of the adsorbed complex less that of the reactants apart. It's negative where the gas binds, before it reacts. Only places near the reacting sites were searched.", "eV": {"r²SCAN+rVV10": -0.35, "HSE06-D3(BJ)": -0.38, "rev-vdW-DF2": -0.34, "RPBE": -0.02, "ωB97M-V on a cluster": -0.28, "r²SCAN+rVV10 on a finer k-mesh": -0.35}, "agreement": "The slab's 3 methods with dispersion agree on the sign, and span 0.04 eV, or 11% of r²SCAN+rVV10's value.", "zero_point_term_to_add_eV": {"r²SCAN+rVV10": 0.05}}, {"quantity": "reaction energy", "definition": "The energy of the path's end less that of the reactants apart. It's negative where the step releases energy. The product is the minimum in which this path ends, and may not be the lowest.", "eV": {"r²SCAN+rVV10": 0.41, "HSE06-D3(BJ)": 0.47, "rev-vdW-DF2": 0.41, "RPBE": 0.98, "ωB97M-V on a cluster": 0.43, "r²SCAN+rVV10 on a finer k-mesh": 0.42}, "agreement": "The slab's 3 methods with dispersion agree on the sign, and span 0.06 eV, or 15% of r²SCAN+rVV10's value. RPBE, without dispersion, has the same sign as r²SCAN+rVV10.", "zero_point_term_to_add_eV": {"r²SCAN+rVV10": 0.03}}, {"quantity": "reaction energy to the lowest product found", "definition": "The same equation's energy, to the lowest product found, which was built from another halogen's product of this step, and relaxed by DFT. No path to that product is given. This case's series take this value. Its route or site: directly. In it Ge41 is bonded to H86, Ge36, Ge33 and Ge56; Ge49 is bonded to S73, Cl85, Ge52 and Ge42; Cl85 is bonded to Ge49; H86 is bonded to Ge41.", "eV": {"r²SCAN+rVV10": 0.19, "HSE06-D3(BJ)": 0.24, "rev-vdW-DF2": 0.21, "RPBE": 0.81, "ωB97M-V on a cluster": 0.23, "r²SCAN+rVV10 on a finer k-mesh": 0.19}, "agreement": "The slab's 3 methods with dispersion agree on the sign, and span 0.05 eV, or 26% of r²SCAN+rVV10's value. RPBE, without dispersion, has the same sign as r²SCAN+rVV10."}], "rate_constants": {"about": "log₁₀ of rates in s⁻¹ over one saddle at one site, by harmonic transition-state theory. Each takes its method's energies, and r²SCAN+rVV10's quantum vibrations of the atoms that the zero-point terms cover, with those under 50 cm⁻¹ raised to that. The spread is that of the methods with dispersion. It isn't the whole error, since tunnelling, other paths, anharmonic motion and the other atoms' entropy are left out. None is given where a barrier is too low for the theory, or from a molecule that the method binds by under 3kT. They haven't been checked against measurements, and aren't rates of growth or etching.", "tables": [{"of": "From the gas over saddle 1. It's for a free site and an ideal gas at 1 Torr, and holds while adsorbed molecules mostly desorb again. None is given where they would mostly fill the site.", "rates": [{"celsius": 25, "log10_per_second": {"r²SCAN+rVV10": -12.2, "HSE06-D3(BJ)": -13.6, "rev-vdW-DF2": -11.1, "RPBE": -22.9, "ωB97M-V on a cluster": -16.8}, "spread_in_decades": 5.7}, {"celsius": 250, "log10_per_second": {"r²SCAN+rVV10": -5.8, "HSE06-D3(BJ)": -6.7, "rev-vdW-DF2": -5.2, "RPBE": -11.9, "ωB97M-V on a cluster": -8.4}, "spread_in_decades": 3.2}, {"celsius": 600, "log10_per_second": {"r²SCAN+rVV10": -2.3, "HSE06-D3(BJ)": -2.8, "rev-vdW-DF2": -1.9, "RPBE": -6.0, "ωB97M-V on a cluster": -3.9}, "spread_in_decades": 2.0}]}, {"of": "From the adsorbed complex over saddle 1. The molecule can desorb instead, so this doesn't rank gases by how readily they react.", "rates": [{"celsius": 25, "log10_per_second": {"r²SCAN+rVV10": -7.8, "HSE06-D3(BJ)": -9.6, "rev-vdW-DF2": -6.4, "RPBE": null, "ωB97M-V on a cluster": -11.2}, "spread_in_decades": 4.8}, {"celsius": 250, "log10_per_second": {"r²SCAN+rVV10": 0.9, "HSE06-D3(BJ)": -0.2, "rev-vdW-DF2": 1.6, "RPBE": null, "ωB97M-V on a cluster": -1.1}, "spread_in_decades": 2.7}, {"celsius": 600, "log10_per_second": {"r²SCAN+rVV10": 5.5, "HSE06-D3(BJ)": 4.9, "rev-vdW-DF2": 6.0, "RPBE": null, "ωB97M-V on a cluster": 4.4}, "spread_in_decades": 1.6}]}, {"of": "Backwards from the path's end over saddle 1.", "rates": [{"celsius": 25, "log10_per_second": {"r²SCAN+rVV10": 4.9, "HSE06-D3(BJ)": 4.5, "rev-vdW-DF2": 6.1, "RPBE": 3.8, "ωB97M-V on a cluster": 0.7}, "spread_in_decades": 5.4}, {"celsius": 250, "log10_per_second": {"r²SCAN+rVV10": 8.1, "HSE06-D3(BJ)": 7.9, "rev-vdW-DF2": 8.8, "RPBE": 7.5, "ωB97M-V on a cluster": 5.7}, "spread_in_decades": 3.1}, {"celsius": 600, "log10_per_second": {"r²SCAN+rVV10": 9.8, "HSE06-D3(BJ)": 9.7, "rev-vdW-DF2": 10.2, "RPBE": 9.5, "ωB97M-V on a cluster": 8.4}, "spread_in_decades": 1.8}]}]}, "notes": ["The search met a form of the surface 0.03 eV below the one that it began from, and energies count from the lower. A state that doesn't share that form may be too high by about as much."], "states": {"about": "All of these are r²SCAN+rVV10's, unless a key names another method. An atom's number is its place in the cell, and a bonded neighbour is any atom within about 1.3 times the sum of the covalent radii, which at a saddle can be a mere contact. Energies count from the surface before the step, with any arriving gas far away. An imaginary wavenumber is from DFT's curvature along a direction that the optimiser's model gave, so its size is a lower limit. Stiff vibrations are the harmonic ones above 1300 cm⁻¹, of the atoms around the reacting bonds alone. Bader's charges are left out where their basins were doubtful, and on a slab with covalent bonds between like atoms, where their signs can mislead. Löwdin's are on another scale, and are too positive by the electrons that their orbitals miss, as their mean shows. A slab's gap and edges are those of the whole thin slab at its k-points, surface states and underside included, so they aren't the material's own. Those points omit Γ, so they can overstate even the slab's gap, and serve only to compare states. Where a molecule has no bound empty level, its LUMO is a state of its box. The dipole is the whole cell's, and is positive where its positive end is on top.", "in_order": [{"state": "the surface before the step", "is": "a minimum", "lengths_Å": {"Ge49–Ge42": 2.45}, "stiff_vibrations_per_cm": [2070, 2635], "bonded_neighbours_Å": {"Ge42": "Ge37 2.44, Ge49 2.45, Ge50 2.45, Ge34 2.47", "Ge49": "S73 2.24, Ge42 2.45, Ge41 2.45, Ge52 2.51"}, "loewdin_charges_e": {"Ge42": -0.01, "Ge49": 0.2, "mean of all atoms": 0.03}, "gap_eV": {"r²SCAN+rVV10": 1.39, "HSE06-D3(BJ)": 1.79}, "band_edges_from_the_vacuum_eV": {"r²SCAN+rVV10": {"highest_filled": -5.28, "lowest_empty": -3.9}, "HSE06-D3(BJ)": {"highest_filled": -5.5, "lowest_empty": -3.71}}, "dipole_e_Å": -0.28}, {"state": "the arriving gas", "is": "a molecule of HCl", "lengths_Å": {"Cl85–H86": 1.28}, "stiff_vibrations_per_cm": [2972], "bonded_neighbours_Å": {"Cl85": "H86 1.28", "H86": "Cl85 1.28"}, "loewdin_charges_e": {"Cl85": -0.19, "H86": 0.28, "mean of all atoms": 0.05}, "homo_lumo_gap_eV": {"r²SCAN+rVV10": 7.77, "HSE06-D3(BJ)": 8.29}}, {"state": "the adsorbed complex", "is": "a minimum off the path, the lowest that was found with the gas whole, which may lie at another site", "energy_eV": -0.35, "lengths_Å": {"Cl85–H86": 1.33, "H86–S73": 2.11, "Cl85–H76": 2.46}, "stiff_vibrations_per_cm": [2098, 2235, 2600], "bonded_neighbours_Å": {"S73": "H74 1.35, Ge49 2.27", "H76": "S75 1.35", "Cl85": "H86 1.33", "H86": "Cl85 1.33"}, "loewdin_charges_e": {"S73": -0.17, "H76": 0.16, "Cl85": -0.24, "H86": 0.21, "mean of all atoms": 0.03}, "gap_eV": {"r²SCAN+rVV10": 1.38, "HSE06-D3(BJ)": 1.78}, "dipole_e_Å": -0.41}, {"state": "the path's start", "is": "a minimum", "energy_eV": -0.24, "lengths_Å": {"Ge49–Cl85": 4.22, "Ge42–H86": 3.6, "Cl85–H86": 1.35, "Ge49–Ge42": 2.46}}, {"state": "saddle 1", "is": "a saddle", "energy_eV": 0.92, "lengths_Å": {"Ge49–Cl85": 3.52, "Ge42–H86": 1.76, "Cl85–H86": 1.97, "Ge49–Ge42": 2.85}, "angles_deg": {"H86–Cl85–Ge49": 21, "Ge42–Ge49–Cl85": 60, "Cl85–H86–Ge42": 120, "Ge49–Ge42–H86": 38}, "imaginary_wavenumber_per_cm": 423, "stiff_vibrations_per_cm": [2078, 2565], "bonded_neighbours_Å": {"Ge42": "H86 1.76, Ge50 2.45, Ge37 2.47, Ge34 2.49, Ge49 2.85", "Ge49": "H86 1.83, S73 2.23, Ge41 2.46, Ge52 2.49, Ge42 2.85", "Cl85": "none", "H86": "Ge42 1.76, Ge49 1.83"}, "loewdin_charges_e": {"Ge42": 0.13, "Ge49": 0.29, "Cl85": -0.5, "H86": 0.08, "mean of all atoms": 0.03}, "gap_eV": {"r²SCAN+rVV10": 1.35, "HSE06-D3(BJ)": 1.75}, "dipole_e_Å": -0.59}, {"state": "intermediate 1", "is": "a minimum", "energy_eV": 0.75, "lengths_Å": {"Ge49–Cl85": 3.8, "Ge42–H86": 1.67, "Cl85–H86": 2.71, "Ge49–Ge42": 3.24}, "other_bonds_since_the_reactants": "Ge49–H86 formed"}, {"state": "saddle 2", "is": "a saddle", "energy_eV": 0.85, "lengths_Å": {"Ge49–Cl85": 2.93, "Ge42–H86": 1.66, "Cl85–H86": 2.62, "Ge49–Ge42": 3.28}, "angles_deg": {"H86–Cl85–Ge49": 35, "Ge42–Ge49–Cl85": 66, "Cl85–H86–Ge42": 103, "Ge49–Ge42–H86": 12}, "imaginary_wavenumber_per_cm": 28, "stiff_vibrations_per_cm": [1665, 2074, 2614], "bonded_neighbours_Å": {"Ge42": "H86 1.66, Ge37 2.42, Ge50 2.42, Ge34 2.45", "Ge49": "H86 1.70, S73 2.21, Ge41 2.45, Ge52 2.49", "Cl85": "none", "H86": "Ge42 1.66, Ge49 1.70"}, "loewdin_charges_e": {"Ge42": 0.19, "Ge49": 0.41, "Cl85": -0.57, "H86": -0.06, "mean of all atoms": 0.03}, "gap_eV": {"r²SCAN+rVV10": 1.17, "HSE06-D3(BJ)": 1.57}, "dipole_e_Å": -0.52}, {"state": "the path's end", "is": "a minimum", "energy_eV": 0.41, "lengths_Å": {"Ge49–Cl85": 2.21, "Ge42–H86": 1.53, "Cl85–H86": 2.66, "Ge49–Ge42": 3.72}, "stiff_vibrations_per_cm": [2058, 2079, 2673], "bonded_neighbours_Å": {"Ge42": "H86 1.53, Ge37 2.42, Ge34 2.43, Ge50 2.44", "Ge49": "Cl85 2.21, S73 2.29, Ge52 2.49, Ge41 2.55", "Cl85": "Ge49 2.21", "H86": "Ge42 1.53"}, "loewdin_charges_e": {"Ge42": 0.09, "Ge49": 0.44, "Cl85": -0.27, "H86": -0.06, "mean of all atoms": 0.03}, "gap_eV": {"r²SCAN+rVV10": 1.35, "HSE06-D3(BJ)": 1.75}, "dipole_e_Å": -0.34}]}, "structures": {"about": "Positions in Å of the reacting groups and the atoms that hold them, with the vacuum along +z. The minima and saddles are r²SCAN+rVV10's. The slab is periodic in its plane, so two bonded atoms may be printed a cell apart.", "the path's start": "Ge34 5.66 8.49 12.75; Ge37 8.48 5.67 12.48; Ge41 4.31 4.16 13.96; Ge42 7.15 7.01 14.07; Ge49 6.20 5.06 15.23; Ge50 9.11 7.91 15.28; Ge52 7.99 3.32 15.27; S73 5.65 5.41 17.43; Cl85 5.49 8.76 17.14; H86 5.62 7.43 17.31", "saddle 1": "Ge34 5.62 8.53 12.73; Ge37 8.48 5.61 12.48; Ge41 4.31 4.16 13.98; Ge42 7.24 7.11 13.99; Ge49 6.20 4.86 15.39; Ge50 9.12 7.97 15.31; Ge52 8.08 3.24 15.24; S73 5.90 4.90 17.59; Cl85 5.31 8.11 16.38; H86 6.18 6.68 15.33", "saddle 2": "Ge34 5.58 8.53 12.71; Ge37 8.52 5.60 12.42; Ge41 4.29 4.13 14.02; Ge42 7.31 7.17 13.80; Ge49 6.10 4.70 15.58; Ge50 9.05 8.03 15.25; Ge52 8.07 3.18 15.29; S73 5.93 4.70 17.78; Cl85 4.59 7.19 15.85; H86 6.81 6.11 14.97", "the path's end": "Ge34 5.65 8.57 12.63; Ge37 8.49 5.65 12.42; Ge41 4.30 4.08 14.16; Ge42 7.16 7.10 13.84; Ge49 6.02 4.31 16.02; Ge50 8.97 7.96 15.23; Ge52 8.14 3.19 15.36; S73 5.59 2.89 17.77; Cl85 6.00 6.18 17.19; H86 6.20 6.12 14.53"}, "notes_on_the_results": {"doubts": ["Another proposed path, which might be lower, came to nothing in DFT. A fragment took another site first."]}, "run_times": ["search for the step's paths with the learned potential PET-MAD and D3(BJ) (86 atoms): 4,286 s on 16 vCPUs (AMD EPYC).", "starts for a second search with the learned potential PET-MAD and D3(BJ) (86 atoms): 197 s on 8 vCPUs (AMD EPYC).", "searches for saddles and their ends with a learned potential, and not DFT (86 atoms): 23 s on one shared H100.", "single points on a second search's paths with the learned potential PET-MAD and D3(BJ) (86 atoms): 45 s on 4 vCPUs (AMD EPYC).", "r²SCAN+rVV10 relaxation, with the learned potential PET-MAD choosing the steps, 9 runs (84 to 86 atoms): 51 to 353 s each on 16 vCPUs (AMD EPYC, AMD EPYC 9755, Intel Xeon, Intel Xeon 6975P-C).", "r²SCAN+rVV10 single point, with a search for lower electronic states, 18 runs (84 to 86 atoms): 96 to 343 s each on 16 vCPUs (AMD EPYC, AMD EPYC 9755, Intel Xeon, Intel Xeon 6975P-C).", "r²SCAN+rVV10 relaxation of a molecule in the DFT code, with the learned potential PET-MAD choosing the steps (2 atoms): 11 s on 8 vCPUs (AMD EPYC).", "r²SCAN+rVV10 single point of a molecule in the DFT code, with a search for lower electronic states, 2 runs (2 atoms): 14 to 20 s each on 8 vCPUs (AMD EPYC).", "r²SCAN+rVV10 search for saddles and their ends in the DFT code, with the learned potential PET-MAD choosing the steps (86 atoms): 2,079 s on 16 vCPUs (AMD EPYC).", "rev-vdW-DF2 single point, with a search for lower electronic states, 2 runs (84 to 86 atoms): 135 to 188 s each on 16 vCPUs (AMD EPYC 9755).", "RPBE single point, with a search for lower electronic states, 2 runs (84 to 86 atoms): 143 to 161 s each on 16 vCPUs (AMD EPYC 9755).", "HSE06-D3(BJ) single point, with a search for lower electronic states, 2 runs (84 to 86 atoms): 23 to 24 s each on one H100.", "ωB97M-V single point, with a search for lower electronic states, 2 runs (84 to 86 atoms): 56 to 59 s each on one H100.", "r²SCAN+rVV10 single point, with a search for lower electronic states, 2 runs (84 to 86 atoms): 220 to 282 s each on 32 vCPUs (AMD EPYC 9755, Intel Xeon 6975P-C).", "rev-vdW-DF2 single point of a molecule in the DFT code, with a search for lower electronic states (2 atoms): 8 s on 8 vCPUs (AMD EPYC).", "RPBE single point of a molecule in the DFT code, with a search for lower electronic states (2 atoms): 5 s on 8 vCPUs (AMD EPYC).", "HSE06-D3(BJ) single point of a molecule in the DFT code, with a search for lower electronic states (2 atoms): 11 s on 8 vCPUs (AMD EPYC).", "ωB97M-V single point of a molecule in the DFT code, with a search for lower electronic states (2 atoms): 29 s on 8 vCPUs (AMD EPYC).", "rev-vdW-DF2 single points on 3 structures in the DFT code, with a search for lower electronic states (86 atoms): 514 s on 16 vCPUs (AMD EPYC 9755).", "RPBE single points on 3 structures in the DFT code, with a search for lower electronic states (86 atoms): 443 s on 16 vCPUs (AMD EPYC 9755).", "HSE06-D3(BJ) single points on 3 structures in the DFT code, with a search for lower electronic states (86 atoms): 66 s on one H100.", "ωB97M-V single points on 3 structures in the DFT code, with a search for lower electronic states (86 atoms): 171 s on one H100.", "r²SCAN+rVV10 single points on 3 structures in the DFT code, with a search for lower electronic states (86 atoms): 674 s on 32 vCPUs (AMD EPYC 9755).", "r²SCAN+rVV10 force constants by finite differences in the DFT code, 7 runs (84 to 86 atoms): 989 to 3,116 s each on 16 vCPUs (AMD EPYC, AMD EPYC 9755, Intel Xeon, Intel Xeon 6975P-C).", "r²SCAN+rVV10 force constants by finite differences in the DFT code (2 atoms): 21 s on 8 vCPUs (AMD EPYC).", "r²SCAN+rVV10 search for a saddle and its ends in the DFT code, with the learned potential PET-MAD choosing the steps, 2 runs (86 atoms): 401 to 403 s each on 16 vCPUs (AMD EPYC).", "rev-vdW-DF2 single points on 4 structures in the DFT code, with a search for lower electronic states (86 atoms): 357 s on 16 vCPUs (AMD EPYC).", "RPBE single points on 4 structures in the DFT code, with a search for lower electronic states (86 atoms): 243 s on 16 vCPUs (AMD EPYC).", "HSE06-D3(BJ) single points on 4 structures in the DFT code, with a search for lower electronic states (86 atoms): 93 s on one H100.", "r²SCAN+rVV10 single points on 4 structures in the DFT code, with a search for lower electronic states (86 atoms): 843 s on 32 vCPUs (AMD EPYC).", "single points of a molecule or a capped cluster in HSE06-D3(BJ), ωB97M-V, r²SCAN+rVV10, in a triple-zeta basis, in the DFT code, 7 runs (26 to 28 atoms): 41 to 52 s each on 16 vCPUs (AMD EPYC 9755, Intel Xeon, Intel Xeon 6975P-C).", "single points of a molecule or a capped cluster in HSE06-D3(BJ), ωB97M-V, r²SCAN+rVV10, in a triple-zeta basis, in the DFT code (2 atoms): 4 s on 8 vCPUs (AMD EPYC)."]}